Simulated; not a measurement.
{"formula": "Pd8Cu2Sb", "space_group": "C2/m", "property": "Mössbauer parameters", "of": {"nucleus": "121Sb"}, "method": {"name": "r²SCAN", "program": "dft", "known_error": "In our tests its isomer shifts missed 16 measured ones by 0.5 mm/s on average, and its quadrupole couplings missed 83 measured ones of various elements, three of them Sb's, by 10% in the median."}, "notes": ["The parameters are for atoms at rest. Velocities are for the γ ray of 37.13 keV. The coupling is eQVzz, for the ground level's tabulated quadrupole moment Q of −543 mb (Stone, IAEA, INDC(NDS)-0833, 2021).", "The isomer shift is against InSb, from the density at the nucleus by a straight line that is fitted to the measured shifts of 16 sites. In our tests that line put InSb itself at +0.47 mm/s, and not at zero. How well it ranks similar crystals hasn't been tested.", "Spin–orbit coupling is left out, which can move the gradients at and beside Sb. In our tests it moved some heavy elements' by next to nothing, and Bi's in Bi₂Se₃ by over half."], "values": {"sites": {"Sb": {"isomer_shift_mm_per_s": 1.84, "quadrupole_coupling_mm_per_s": 2.85, "Vzz_1e21_V_per_m2": -6.5, "asymmetry": 0.79, "Vzz_axis": "at 22° to its shortest bond (to Pd)"}}}, "structure": {"cell": {"a": 13.815, "b": 4.025, "c": 6.069, "beta": 105.38}, "sites": [["Pd", "4i", 0.0977, 0, 0.4614], ["Pd", "4i", 0.1817, 0, 0.9192], ["Pd", "4i", 0.3535, 0, 0.7965], ["Pd", "4i", 0.4539, 0, 0.2696], ["Cu", "4i", 0.2743, 0, 0.3601], ["Sb", "2a", 0, 0, 0]], "relaxed_in": "r²SCAN", "starting_structure": "a calculated one from the Alexandria database"}, "ground_state": {"method": "r²SCAN", "program": "dft", "energy_above_hull_meV_per_atom": 15, "magnetic_order": "none"}, "notes_on_the_results": {"notes": ["By Löwdin's projections, Sb's valence shell holds 1.52 s and 3.13 p electrons, of which the p orbital along the axis of Vzz holds 1.07 electrons, and the two across it 1.03 each on average. These counts move charge from anions to cations, so they compare only between sites with like neighbours, and to about 0.03 electron. In our tests an imbalance of under 0.2 electron followed the gradient poorly. In a few test crystals an s electron was worth about −19 mm/s of shift, and a p electron +1."]}, "run_times": {"this_property": ["r²SCAN single point with electric field gradients, 2 runs (11 atoms): 20 s (600 k-points) and 34 s (1,280 k-points) on 16 vCPUs (AMD EPYC).", "r²SCAN single point (11 atoms, 600 k-points): 26 s on 16 vCPUs (AMD EPYC).", "Together these used 21 vCPU-minutes."]}}